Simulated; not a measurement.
{"formula": "Mg2In9Sn", "space_group": "P4/mmm", "property": "relaxed structure and formation energy", "method": {"name": "r²SCAN", "program": "dft", "known_error": "On alloys and other crystals with few anions or none in our tests, it missed measured formation enthalpies by 0.05 eV per atom and volumes by 1.5% on average. Its competing phases and elements may have used any of our builds. Put on one zero, their energies agreed within 0.13 meV per atom in nine of ten, but about one magnetic run in fifty ended in another state."}, "notes": ["A learned potential took the relaxation's first steps, and DFT finished it. No distortion of lower symmetry was looked for, except any that an order of spins or orbitals brings, so the crystal may be unstable against one.", "The hull is built from a list of measured and predicted phases of these elements, in the same method. Most of those were relaxed by a learned potential and then loosely by DFT, which in a few left the potential's cell as it was.", "The states at the Fermi level are averaged over about 0.1 eV.", "A label such as In1 counts that element's sites, in the structure's order.", "The formation energy is relative to hcp Mg, tetragonal In and grey Sn.", "Our list of phases has no other structure of this formula, so none was compared.", "r²SCAN puts grey tin, the reference for Sn, about 0.1 eV per atom too far below white tin, the metal (against the real difference in Mehl et al., arXiv:2010.07168). So a metal's formation energy can be about 0.1 eV too high for each Sn atom, as our fit to measured intermetallics also finds, with a wide scatter. That changes its energy above the hull only where elemental Sn is a competing phase."], "structure": {"cell": {"a": 4.574, "c": 14.393}, "sites": [["Mg", "2g", 0, 0, 0.3388], ["In", "1c", 0.5, 0.5, 0], ["In", "2e", 0, 0.5, 0.5], ["In", "2h", 0.5, 0.5, 0.3384], ["In", "4i", 0, 0.5, 0.1751], ["Sn", "1a", 0, 0, 0]], "relaxed_in": "r²SCAN", "before_relaxation": {"source": "a calculated one from the Alexandria database", "space_group": "P4/mmm", "cell": {"a": 4.778, "c": 13.581}, "sites": [["Mg", "2g", 0, 0, 0.3375], ["In", "1c", 0.5, 0.5, 0], ["In", "2e", 0, 0.5, 0.5], ["In", "2h", 0.5, 0.5, 0.3388], ["In", "4i", 0, 0.5, 0.1733], ["Sn", "1a", 0, 0, 0]]}}, "values": {"formation_energy_eV_per_atom": -0.021, "energy_above_hull_meV_per_atom": 59, "cohesive_energy_eV_per_atom": 2.38, "band_gap_eV": 0.0, "states_at_fermi_level_per_eV_per_atom": 0.37, "unenhanced_sommerfeld_coefficient_mJ_per_K2_per_mol_of_atoms": 0.88, "density_g_per_cm3": 6.62, "volume_Å3_per_atom": 25.09, "magnetic_order": "none", "formation_energy_with_spin_orbit_eV_per_atom": -0.021, "band_gap_with_spin_orbit_eV": 0.0, "states_at_fermi_level_with_spin_orbit_per_eV_per_atom": 0.37, "dimensions_of_bonding": 3, "is_polar": false, "nearest_neighbours_Å": {"In–In": 3.23, "In–Sn": 3.23, "Mg–In": 3.23}, "neighbours": {"Mg": "12 In (4 at 3.23, 4 at 3.26 and 4 at 3.28 Å) [cuboctahedron]", "In1": "4 Sn at 3.23 Å and 8 In at 3.40 Å [cuboctahedron]", "In2": "8 In (4 at 3.23 and 4 at 3.26 Å) and 4 Mg at 3.26 Å [cuboctahedron]", "In3": "4 Mg at 3.23 Å and 8 In (4 at 3.26 and 4 at 3.28 Å) [cuboctahedron]", "In4": "8 In (4 at 3.23, 2 at 3.28 and 2 at 3.40 Å), 2 Mg at 3.28 Å and 2 Sn at 3.40 Å [cuboctahedron]", "Sn": "12 In (4 at 3.23 and 8 at 3.40 Å) [cuboctahedron]"}, "lowest_mixture_of_other_formulas": [{"formula": "In", "space_group": "Cmce", "share_of_atoms": 0.75, "formation_energy_eV_per_atom": -0.019, "lies_below_the_elements_reference": true, "structure_is_by_analogy": true}, {"formula": "Mg2Sn", "space_group": "Fm-3m", "share_of_atoms": 0.25, "formation_energy_eV_per_atom": -0.26, "structure_is_from": "the Materials Project"}], "energy_above_that_mixture_meV_per_atom": 59}, "notes_on_the_results": {"notes": ["The values with spin–orbit coupling rest on a further run, with no atom moved. All the others leave it out. The coupling's change in the states at the Fermi level is only rough, above all near a band's edge, since its tetrahedra aren't corrected for the bands' curvature.", "No moments survive from a start with parallel spins."]}, "run_times": {"relaxation_and_ground_state": ["The learned potential PET-MAD, first guess at the structure, which DFT may not use (12 atoms): 13 s on 4 vCPUs (AMD EPYC).", "r²SCAN single point, 3 runs (12 atoms): from 12 s (128 k-points, light settings) to 18 s (128 k-points, spin-polarised, light settings) on 4 vCPUs (AMD EPYC), summing to 48 s.", "r²SCAN relaxation, 2 runs (12 atoms): 14 s (128 k-points, 6 steps) and 18 s (288 k-points, 7 steps) on 16 vCPUs (AMD EPYC).", "r²SCAN single point with band energies (12 atoms, 144 k-points, bands at 102 k-points): 12 s on 16 vCPUs (AMD EPYC).", "r²SCAN single point with density of states (12 atoms, 98 k-points, 784-point k-mesh for the density of states): 14 s on 16 vCPUs (AMD EPYC).", "r²SCAN+SOC single point with density of states (12 atoms, 98 k-points, 784-point k-mesh for the density of states): 36 s on 16 vCPUs (AMD EPYC).", "Together these used 29 vCPU-minutes."]}}